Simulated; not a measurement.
{"formula": "CaBiO2F", "space_group": "P2_1/m", "property": "elastic stiffness", "method": {"name": "r²SCAN, from the stresses under strains of about 1% with the atoms relaxed, at 0 K", "program": "dft", "known_error": "In our tests of r²SCAN on semiconductors and insulators without moments, the bulk modulus was typically 6% from the measured one (167 crystals), and the shear modulus 4%, mostly too high (57)."}, "notes": ["The constants are the independent ones, in Voigt's notation, with x along a and y in the plane of a and b.", "The first three moduli are a polycrystal's, as Hill's means of Reuss's and Voigt's bounds, and they give the sound speeds and the Debye temperature. The hydrostatic bulk modulus is a single crystal's, in the limit of zero pressure. The minimum conductivity is Cahill's estimate of what vibrations alone would carry in the same solid fully disordered, at high temperature, and isn't the crystal's.", "An elastically stable crystal can still have unstable vibrations.", "The values leave out spin–orbit coupling.", "The remaining notes are on the crystal's structure and ground state.", "With spin–orbit coupling a gap in r²SCAN is usually too narrow, so it needn't be nearer the real one than the gap without."], "caution": "Some of these results are doubtful; see the notes after them.", "values": {"bulk_modulus_GPa": 50.6, "shear_modulus_GPa": 22.5, "young_modulus_GPa": 58.8, "poisson_ratio": 0.31, "elastically_stable": true, "elastic_constants_GPa": {"C11": 79.8, "C12": 52.5, "C13": 29.2, "C22": 108, "C23": 52.7, "C33": 86.5, "C44": 39.9, "C55": 15.6, "C66": 37.5, "C15": -3.1, "C25": -17.7, "C35": -23.6, "C46": -16.5}, "density_g_per_cm3": 5.92, "hydrostatic_bulk_modulus_GPa": 40.9, "bulk_modulus_bounds_GPa": [40.9, 60.4], "shear_modulus_bounds_GPa": [17.1, 27.9], "universal_anisotropy_index": 3.7, "bulk_over_shear_modulus": 2.25, "young_moduli_along_x_y_z_GPa": [49.6, 55.1, 41.2], "linear_compressibilities_along_x_y_z_per_TPa": [5.63, 3.8, 15.0], "longitudinal_sound_speed_km_per_s": 3.69, "transverse_sound_speed_km_per_s": 1.95, "mean_sound_speed_km_per_s": 2.18, "debye_temperature_K": 253, "minimum_lattice_thermal_conductivity_W_per_m_K": 0.64}, "structure": {"cell": {"a": 6.124, "b": 3.955, "c": 7.905, "beta": 118.42}, "sites": [["Ca", "2e", 0.2131, 0.25, 0.4583], ["Bi", "2e", 0.2148, 0.25, 0.9563], ["O", "2e", 0.9637, 0.25, 0.0864], ["O", "2e", 1.0362, 0.25, 0.6611], ["F", "2e", 0.5271, 0.25, 0.3781]], "relaxed_in": "r²SCAN", "starting_structure": "a calculated one from the Open Quantum Materials Database"}, "ground_state": {"method": "r²SCAN", "program": "dft", "energy_above_hull_meV_per_atom": 51, "magnetic_order": "none"}, "notes_on_the_results": {"notes": ["The crystal is so anisotropic that its polycrystal's moduli are only a rough guide.", "The remaining notes are on the crystal's structure and ground state.", "Without spin–orbit coupling, a wide gap in r²SCAN of an oxide of Bi is typically within about 10% of the measured edge of absorption."]}, "run_times": {"this_property": ["r²SCAN relaxation in a fixed cell for the elastic constants, 9 runs (10 atoms, 120 k-points): from 8 s to 18 s (both of those: 6 steps) on 16 vCPUs, summing to 2.0 min."]}}